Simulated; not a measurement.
{"formula": "Ca3MgO4", "space_group": "Cmmm", "property": "point defect", "of": {"defect": "Li on Ca's site", "site": ["Ca", "2a", 0, 0, 0]}, "method": {"name": "r²SCAN supercell at one k-point, searched from several starting structures in PBEsol, corrected for its size, and set against HSE06's band edges", "program": "VASP 6.6.1, with our DFT code for the band edges and the permittivity, and pydefect 0.10.1 for the correction", "known_error": "Twenty-four acceptors' levels were 0.26 eV from measured ones on average, and mostly too deep, and localised holes were up to 0.8 eV too deep; formation energies were 0.5 eV off for Schottky and Frenkel pairs, nearly all in halides, and a like calculation of neutral oxygen vacancies was 0.8 eV off."}, "notes": ["Charges from +1 to −1 were calculated, in a supercell of 72 atoms whose images lie 9.9 Å apart. There, at one mean-value k-point, away from Γ, VASP relaxed eleven defect structures with PBEsol, and then, with r²SCAN, the best at each charge that the defect held. A relaxation stops, often at its first step in the second functional, once it is predicted to gain under 4 meV more in the first or 8 meV in the second, and that gain is counted. One that runs out of steps may have up to 50 meV left. The size correction (after Kumagai and Oba) uses a static permittivity of 16.3 to 19.0 by axis. Of two sites it is on the one that is lowest at a charge of −1, by 0.27 eV in PBEsol. Its other charges were started only there, and on another site its levels may differ.", "The remaining notes are on the crystal's structure and ground state.", "The gap in r²SCAN is typically 20 to 30% too narrow, by our tests."], "caution": "Some of these results are doubtful; see the notes after them.", "values": {"host_band_gap_eV": 5.61, "stable_charges": [1, 0, -1], "transition_levels": [{"charges": "+1/0", "above_valence_band_eV": null, "below_conduction_band_eV": null}, {"charges": "0/-1", "above_valence_band_eV": 0.78, "below_conduction_band_eV": 4.84, "kind": "hole localised at the defect"}], "formation_energy_with_fermi_level_at_valence_band_top_eV": {"+1": 0.98, "0": 1.26, "-1": 2.04}, "formation_energy_with_fermi_level_in_mid_gap_eV": -0.77, "growth_for_these_energies": {"favours_the_defect": "most", "chemical_potentials_from_elements_at_0_K_eV": {"Li": -2.42, "Ca": -5.34}, "in_equilibrium_with": ["the phases into which the crystal would decompose, in its place", "O₂ gas at 1000 K and 1 bar", "solid CaO from the Materials Project", "solid Li₂O from the Materials Project"]}, "unpaired_electrons": {"+1": 0, "0": 1, "-1": 0}, "capture_of_a_carrier": {"charge_before": 0, "captures": "electron", "zero_phonon_line_eV": 4.84, "relaxation_energy_eV": 1.03, "mean_phonon_energy_meV": 54, "huang_rhys_factor": 18.9, "classical_barrier_to_nonradiative_capture_eV": 3.52, "emission_peak_if_radiative_eV": 3.81, "emission_width_at_300_K_eV": 0.63}}, "structure": {"cell": {"a": 6.602, "b": 9.329, "c": 3.302}, "sites": [["Ca", "2a", 0, 0, 0], ["Ca", "4f", 0.25, 0.25, 0.5], ["Mg", "2b", 0.5, 0, 0], ["O", "4h", 0.2641, 0, 0.5], ["O", "4i", 0, 0.2577, 0]], "relaxed_in": "r²SCAN", "starting_structure": "a calculated one from the Alexandria database"}, "ground_state": {"method": "r²SCAN", "program": "our DFT code", "energy_above_hull_meV_per_atom": 85, "magnetic_order": "none"}, "notes_on_the_results": {"notes": ["Aligned by the mean electrostatic potential, HSE06's valence-band top lies 0.76 eV below r²SCAN's, and its conduction-band bottom 0.38 eV above r²SCAN's, whose gap is 4.47 eV with the supercell's settings. Unless it is said below, a deep level stays put while those edges move, so its depth changes by that edge's shift.", "The level (+1/0) isn't settled, since if the localised hole comes out too deep, it comes out too near the valence band. The crossing (+1/−1) doesn't depend on that, and lies 0.53 eV above the valence-band top. At the level (0/−1) the hole is localised on a single O (one with 4 Ca and 1 Mg neighbours). Its energy is taken from the orbital that it empties, in the distorted cell with that orbital filled, since r²SCAN would spread it out, and moves with the valence-band top from r²SCAN to HSE06.", "At a charge of −1, it has 4 O at 2.18 to 2.54 Å, where Ca had 6 O at 2.40 Å (of which 2 O are now 2.76 Å away), and lies 0.3 Å off the site. At a charge of +1, it has 5 O at 2.04 to 2.55 Å, where Ca had 6 O at 2.40 Å (of which 1 O is now 2.69 Å away), and lies 0.4 Å off the site, and 2 O atoms have moved 0.9 Å towards the defect's site, and two O have formed a bond of 1.54 Å. At a charge of 0 the defect has the localised hole. 64% of its orbital is on one O, with 20% on another O nearby. The first O's bond to Mg, of 2.14 Å, shortens by 0.04 Å, and its 4 bonds to Ca, of 2.31 Å, lengthen by between 0.04 and 0.12 Å. The O moves 0.18 Å relative to those neighbours. Farther out, one Li at 2.52 Å moves most, by 0.36 Å outwards.", "These energies put the crystal 85 meV per atom above its competing phases of other formulas, so it is taken as level with them, which narrows the chemical potentials' range or fixes them.", "At a charge of 0 the defect can capture an electron from the conduction-band bottom, which frees 4.84 eV. The atoms then move, by 1.9 amu^½ Å in mass-weighted distance, and give 1.03 eV to phonons, so the emission peaks at 3.81 eV. Of that relaxation, 0.43 eV is the correction for the cell's size, mostly for the ions' polarisation beyond it. The motion and its forces are only those within the cell. By the forces that set off that motion, the phonons' mean energy is 54 meV, and so the Huang–Rhys factor is 19. That makes the band 0.56 eV wide at half its height in the cold, and 0.63 eV at 300 K. The two states' parabolas cross 3.5 eV up, which is the classical barrier to capture without light. Any error in HSE06's gap passes into these energies. Stiff modes rule the phonons' mean energy, so the Huang–Rhys factor is a lower bound. In our tests in GaN, this method's emission peaks were 0.15 to 0.9 eV too low.", "By this method a hole also traps itself in the perfect crystal, by 0.32 eV, so no more than the rest of its depth binds it to the defect.", "These numbers aren't settled, and are only for information. Counted from the valence-band top, the runs put the level (+1/0) at 0.28 eV.", "O₂ is taken as no richer than at 1000 K and 1 bar, and all else is at 0 K. With the Fermi level less than 3.57 eV below the conduction-band bottom its energy is below zero, so it would form until it had pushed the Fermi level back. No growth is in equilibrium with so unstable a crystal. Its own atoms' chemical potentials are on average 0.08 eV higher than those that are used, and one element's may be many times that, which would shift the formation energies, but not the levels.", "The charge 0 is stable by only 0.25 eV, which is within this method's error, so it may not be stable at all. This Li has no valence electron left to give once the defect's charge is −1, so at +1 the further holes are on the host's atoms. Only the nearest neighbours are listed, so longer bonds may be left out. HSE06 often makes so wide a gap too narrow, by a few tenths of an eV or, in the widest, by over 2 eV, so levels may lie further from one edge or both than is given, and one just inside the true gap may be missed. The edges' error also passes into the formation energies of charged states, and of those with a shallow or localised carrier."]}, "run_times": {"this_property": ["Our DFT code, r²SCAN single point (8 atoms, 96 k-points): 4 s on 4 vCPUs (AMD EPYC).", "Our DFT code, HSE06 single point with band energies (8 atoms, 54 k-points, bands at 1 k-point): 13 s on 16 vCPUs (AMD EPYC).", "Our DFT code, r²SCAN single point with band energies (8 atoms, 225 k-points, bands at 4 k-points): 6 s on 4 vCPUs (AMD EPYC).", "Our DFT code, r²SCAN DFPT Γ-point phonons, permittivity and Born charges with their ground state (8 atoms, 96 k-points, further k-points of its own for the field's response): 14 s on 16 vCPUs (AMD EPYC).", "pydefect, finite-size charge corrections, 16 runs: 2 to 4 s each on 4 vCPUs, summing to 44 s.", "Its runs, timed or not, include those on the perfect crystal, and any on an element, but not those behind its hull of competing phases."]}}